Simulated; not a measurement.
{"formula": "La3MoO7", "space_group": "Cmcm", "property": "effective masses", "method": {"name": "r²SCAN+U without spin–orbit coupling or phonons, as the bare bands' conductivity masses, averaged over each edge's carriers at 300 K", "program": "The DFT code and BoltzTraP2 26.3.1", "known_error": "We have no test on magnets, whose masses depend strongly on the functional and the U."}, "notes": ["A carrier's mass is the harmonic mean over directions.", "The distance to the next band is the least at one k-point, among the states within 0.1 eV of the edge.", "The moments are held in their order, which a real crystal may have lost at 300 K. Another order, even of nearly the same energy, can halve or double a heavy mass.", "These masses can depend strongly on the U, and with the same U two codes differed by a quarter in one of our tests. Real carriers in such a crystal may hop as small polarons, which are left out.", "The remaining notes are on the crystal's structure and ground state.", "The gap in r²SCAN+U may be too narrow, but a U on Mo or W can also open a gap in a crystal that is really a metal.", "r²SCAN+U can choose the wrong magnetic order, or give one to a crystal that really has none.", "A U can give moments to a compound with one d electron that really has none, as it does the metal SrVO₃, and VO₂, whose ions really pair."], "values": {"electron_mass_mₑ": 1.2, "electron_masses_by_direction_mₑ": {"along c": 0.84, "along b": 1.2, "along a": 2.1}, "electron_density_of_states_mass_mₑ": 1.2, "effective_density_of_conduction_states_at_300_K_per_cm3": 3.2e+19, "distance_to_the_next_conduction_band_of_its_spin_eV": 0.22, "hole_mass_mₑ": 2.8, "hole_masses_by_direction_mₑ": {"along b": 1.8, "along a": 3.4, "along c": 4.7}, "hole_density_of_states_mass_mₑ": 4.0, "effective_density_of_valence_states_at_300_K_per_cm3": 2e+20, "distance_to_the_next_valence_band_of_its_spin_eV": 0.02}, "structure": {"cell": {"a": 7.719, "b": 10.992, "c": 7.814}, "sites": [["La", "4a", 0, 0, 0], ["La", "8g", 0.2332, 0.2674, 0.25], ["Mo", "4b", 0, 0.5, 0], ["O", "4c", 0, 0.133, 0.25], ["O", "4c", 0, 0.4411, 0.25], ["O", "4c", 0, 0.871, 0.25], ["O", "16h", 0.189, 0.3812, 0.527]], "relaxed_in": "r²SCAN+U (U = 2.7 eV on Mo)", "starting_structure": "a calculated one from the Alexandria database"}, "ground_state": {"method": "r²SCAN+U", "program": "dft", "energy_above_hull_meV_per_atom": 19, "magnetic_order": "antiferromagnetic"}, "notes_on_the_results": {"notes": ["The magnetic cell is twice as large as the crystal's primitive cell. That folds the bands, so the next band can be the same one, brought from another wavevector.", "The remaining notes are on the crystal's structure and ground state.", "The crystal lies 19 meV per atom above another structure of this formula, one from the Materials Project in space group P2_12_12_1."]}, "run_times": {"this_property": ["r²SCAN+U single point with band energies, 9 runs (44 atoms, 64 k-points, spin-polarised): from 32 s (bands at 1 k-point) to 3.7 min (bands at 204 k-points) on 16 vCPUs (AMD EPYC), summing to 20 min.", "BoltzTraP2, band interpolation and Boltzmann transport (44 atoms, 12 bands, 390 irreducible k-points): 10 s on 4 vCPUs (Intel Xeon).", "Together these used 5.2 vCPU-hours."]}}